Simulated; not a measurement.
{"formula": "CaAu2Zn2Ga2", "space_group": "R-3m", "property": "Mössbauer parameters", "of": {"nucleus": "197Au"}, "method": {"name": "r²SCAN", "program": "dft", "known_error": "Those of linear gold(I) were 11 to 38% too small, and those of square-planar gold(III) up to 1.9 mm/s off, most of all where the measured one is near zero."}, "notes": ["Spin–orbit coupling is left out, which can move the gradients at and beside Au. In our tests it moved some heavy elements' by next to nothing, and Bi's in Bi₂Se₃ by over half.", "The line was fitted to shifts from −1.47 to +2.45 mm/s, so one outside that range may be further off."], "structure": {"cell": {"a": 4.362, "c": 24.504}, "sites": [["Ca", "3a", 0, 0, 0], ["Au", "6c", 0, 0, 0.2436], ["Zn", "6c", 0, 0, 0.1359], ["Ga", "6c", 0, 0, 0.4121]], "relaxed_in": "r²SCAN", "starting_structure": "a calculated one from the Alexandria database"}, "values": {"sites": {"Au": {"isomer_shift_mm_per_s": null, "quadrupole_splitting_mm_per_s": 1.14, "Vzz_1e21_V_per_m2": 10.7, "asymmetry": 0, "Vzz_axis": "along c (towards a neighbouring Zn)"}}}, "ground_state": {"method": "r²SCAN", "program": "dft", "energy_above_hull_meV_per_atom": 53, "magnetic_order": "none"}, "notes_on_the_results": {"notes": ["The parameters are for atoms at rest. Velocities are for the γ ray of 77.3 keV. The splitting has the sign of eQVzz, for the ground level's tabulated quadrupole moment Q of +547 mb (Stone, IAEA, INDC(NDS)-0833, 2021).", "At Au the isomer shift comes out as +4.19 mm/s.", "By Löwdin's projections in the DFT code, Au's d orbitals hold 9.61 electrons, and dxy + dx²−y² − (dxz + dyz)/2 − dz² is −0.06, with z along the axis of Vzz. These counts move charge from anions to cations, so they compare only between sites with like neighbours, and to about 0.03 electron. A positive imbalance makes Vzz more positive, but uneven p orbitals, which aren't counted, often outweigh it.", "The isomer shift is against a source in Pt, from the density at the nucleus by a straight line that is fitted to the measured shifts of 12 sites. It misses those by nearly a fifth of their range, so the shift isn't given as a value."]}, "run_times": {"this_property": ["r²SCAN single point with electric field gradients (7 atoms, 3,200 k-points): 72 s on 4 vCPUs (Intel Xeon).", "r²SCAN single point with electric field gradients on a coarser k-mesh as a check (7 atoms, 1,728 k-points): 31 s on 4 vCPUs (Intel Xeon).", "r²SCAN single point (7 atoms, 722 k-points): 16 s on 4 vCPUs (AMD EPYC).", "Together these used 7.9 vCPU-minutes."]}}